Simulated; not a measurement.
{"formula": "Gd2Mo2O7", "space_group": "I4_1/a", "property": "a calculation that gave no result", "of": {"calculation": "a search for hops in a learned potential", "settings": {"ion": "O", "by": "vacancy"}}, "method": {"name": "a search for hops in a learned potential, for the crystal as relaxed in r²SCAN+U (U = 2.7 eV on Mo)", "program": "UPET 0.3.1, and the DFT code"}, "notes": ["The remaining notes are on the crystal's structure and ground state.", "The gap in r²SCAN+U may be too narrow, but a U on Mo or W can also open a gap in a crystal that is really a metal.", "r²SCAN+U can choose the wrong magnetic order, or give one to a crystal that really has none.", "With a U, an order of the d orbitals can distort a crystal far more than it really does."], "caution": "The crystal's structure or ground state is in some doubt; see the notes after the results.", "structure": {"origin_choice": 2, "cell": {"a": 7.346, "c": 10.361}, "sites": [["Gd", "8c", 0, 0, 0], ["Mo", "8d", 0, 0, 0.5], ["O", "4a", 0, 0.25, 0.125], ["O", "8e", 0, 0.25, 0.4153], ["O", "16f", 0.2086, 0.0366, 0.6328]], "relaxed_in": "r²SCAN+U (U = 2.7 eV on Mo)", "starting_structure": "a calculated one from the Materials Project"}, "ground_state": {"method": "r²SCAN+U", "program": "dft", "energy_above_hull_meV_per_atom": 0, "magnetic_order": "ferromagnetic"}, "notes_on_the_results": {"notes": ["No barrier is given for O by vacancies, since the search in the learned potential failed to reach the saddle of a hop that may decide the barrier. So DFT had no sound path to calculate. The search ran in the learned potential PET-OMat, in a supercell of 88 atoms that repeats every 10.4 Å, with the crystal's lattice held. The vacancy and its saddles were then relaxed again in a cell of 176 atoms (12.7 Å), whose energies are given. The potential has no notion of charge. The vacancy is split, with one O between two empty sites, O2 and O3, that lie 3.14 Å apart (that O has 2 Mo at 1.92 to 2.23 Å, 1 more Mo at 2.24 Å and 3 O at 2.50 to 2.88 Å). It is 0.07 eV higher at O3; 0.10 eV higher when split, with one O between two empty sites, O2 and O3, that lie 3.03 Å apart (that O has 2 Mo at 1.90 to 2.21 Å, 1 more Mo at 2.29 Å and 4 O at 2.53 to 2.93 Å); 0.12 eV higher at O2; and 0.18 eV higher when split, with one O between two empty sites, O3 and O3, that lie 3.10 Å apart (that O has 2 Mo at 1.90 to 2.21 Å, 1 more Mo at 2.29 Å and 4 O at 2.52 to 2.93 Å). Energies are counted from the vacancy's lowest form. The vacancy's lowest hops are one from O3 to the split form on O2/O3, of 1.55 Å, with its saddle at 0.26 eV; one from O3 to the split form on O3/O3, of 1.60 Å, at 0.28 eV; one from the split form on O2/O3 to O2, of 1.68 Å, at 0.29 eV; one from the split form on O2/O3 to O2, of 1.70 Å, at 0.30 eV; one from O3 to the split form on O3/O3, of 1.73 Å, at 0.32 eV. Of 80 candidate hops, 60 were followed to a saddle, and 38 of those proved to be several hops in a row. As the potential relaxes them, without DFT, the hops that it followed to a saddle cross the crystal in all three directions at 0.82 eV, which is at best an upper limit. That figure doesn't count as a value. Halfway along, and roughly relaxed by the potential in the smaller cell, one hop whose saddle wasn't reached lies at 0.68 eV. The search broke down there, so that is no result. Every barrier, place, length and energy here, but the perfect crystal's, comes from structures that the learned potential relaxed and DFT didn't. Fixed settings of the search for hops, unless a run says otherwise: BFGS relaxes the defect's forms to 0.015 eV/Å or for 150 steps, whichever comes first. A band starts with 5 to 9 images between its ends, and has springs of 1 eV/Å² and the improved tangent. FIRE moves it to 0.3 eV/Å or for 25 steps, and then, with its top image climbing and looser limits for the others, to 0.04 eV/Å or for 80 steps. A band that passes a resting place is split there. A top image that hasn't settled is then moved on its own, by BFGS. A hop is given up if its ends relax to other places, if over 0.12 eV/Å is left on its top image, or if an atom jumps over 2.2 Å between images. In a larger cell BFGS relaxes each form and saddle to 0.01 eV/Å or for 110 steps, with a saddle kept from moving along its band. Any band still running 120 minutes into the search is stopped, and so is any relaxation at 180 minutes. Within one search, any second potential only recalculates the energies, with no atom moved, and its figures aren't given here.", "The remaining notes are on the crystal's structure and ground state.", "The crystal's relaxation began in space group Fd-3m with 22 atoms in the primitive cell, and didn't keep that symmetry.", "One compound that might be among its lowest competing phases, Gd₄Mo₄O₁₁ (from the Materials Project, space group Pbam, with 76 atoms in its primitive cell), went uncalculated, so the energy above the hull may be too low."]}, "run_times": {"this_calculation": ["The learned potential PET-OMat, relaxations and nudged elastic bands for a vacancy's hops (87 atoms, at least 60 paths, minima and saddles relaxed again with 175 atoms): 55 min on 16 vCPUs (AMD EPYC)."]}}